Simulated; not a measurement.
{"formula": "LuBi2O4Cl", "space_group": "P4/mmm", "property": "effective masses", "method": {"name": "r²SCAN without spin–orbit coupling or phonons, as the bare bands' conductivity masses, averaged over each edge's carriers at 300 K", "program": "The DFT code and BoltzTraP2 26.3.1", "known_error": "Without spin–orbit coupling, masses in compounds of Tl, Pb, Bi, Po or At can be far off, and in our tests on two lead chalcogenides were about four times the measured ones or more."}, "notes": ["A carrier's mass is the harmonic mean over directions.", "The distance to the next band is the least at one k-point, among the states within 0.1 eV of the edge.", "Spin–orbit coupling on its heavy atoms can change the masses markedly.", "r²SCAN puts lutetium's filled 4f level too high, so it may form the valence top here or mix into it, where a real crystal's doesn't.", "Values are capped at 50 mₑ. A heavier mass is only rough, and the interpolation's noise can make it far too light.", "The remaining notes are on the crystal's structure and ground state.", "The gap in r²SCAN is typically 20 to 30% too narrow, by our tests.", "With spin–orbit coupling a gap in r²SCAN is usually too narrow, so it needn't be nearer the real one than the gap without."], "caution": "Some of these results are doubtful; see the notes after them.", "values": {"electron_mass_mₑ": 0.29, "electron_masses_by_direction_mₑ": {"in the ab plane": 0.25, "along c": 0.43}, "electron_density_of_states_mass_mₑ": 0.29, "effective_density_of_conduction_states_at_300_K_per_cm3": 3.9e+18, "conduction_bottom_at": "Γ", "distance_to_the_next_conduction_band_eV": 2.29, "hole_mass_mₑ": 1.0, "hole_masses_by_direction_mₑ": {"in the ab plane": 0.67, "along c": "over 50"}, "hole_density_of_states_mass_mₑ": 2.1, "effective_density_of_valence_states_at_300_K_per_cm3": 7.8e+19, "valence_top_at": "M", "distance_to_the_next_valence_band_eV": 0.79}, "structure": {"cell": {"a": 3.83, "c": 8.951}, "sites": [["Lu", "1a", 0, 0, 0], ["Bi", "2h", 0.5, 0.5, 0.2757], ["O", "4i", 0, 0.5, 0.1503], ["Cl", "1b", 0, 0, 0.5]], "relaxed_in": "r²SCAN", "starting_structure": "a measured one from the Crystallography Open Database"}, "ground_state": {"method": "r²SCAN", "program": "dft", "energy_above_hull_meV_per_atom": 0, "magnetic_order": "none"}, "notes_on_the_results": {"notes": ["Holes, whose edge lies at M: 0.67 mₑ in the ab plane and 110 along c, with a harmonic mean of 1.00. Their density-of-states mass, with all bands and valleys, is 2.13 mₑ. At the edge's own wavevector, the next band lies 0.81 eV lower. Among the states within 0.1 eV of the edge, that vertical distance falls to about 0.79 eV.", "HSE06 puts the valence top at R, so the holes' masses may differ from these."]}, "run_times": {"this_property": ["r²SCAN single point with band energies, 5 runs (8 atoms, 72 k-points): from 6 s (bands at 1 k-point) to 22 s (bands at 216 k-points) on 4 vCPUs (AMD EPYC), summing to 64 s.", "r²SCAN single point with band energies, 2 runs (8 atoms, 72 k-points, bands at 320 k-points): 6 to 15 s each on 16 vCPUs (AMD EPYC).", "BoltzTraP2, band interpolation and Boltzmann transport (8 atoms, 3 bands, 506 irreducible k-points): 13 s on 4 vCPUs (Intel Xeon).", "Together these used 11 vCPU-minutes."]}}